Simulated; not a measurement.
{"formula": "Rb3NaAu2P2", "space_group": "Pm", "property": "band gap", "method": {"name": "HSE06, without phonons or spin–orbit coupling, but for the values that name the coupling", "program": "dft", "known_error": "In our tests on 150 semiconductors to which it gave 1 to 4 eV, HSE06 missed the measured gap by 0.3 eV on average, and was up to about 1 eV too narrow in ionic ones."}, "notes": ["The change that spin–orbit coupling makes to the gap is from HSE06 made self-consistent with it.", "In our tests on 16 gaps under 4 eV, HSE06 with the coupling was 0.2 eV narrower than measured on average, and it can be 1 eV narrower in an ionic crystal.", "Coordinates of k are in the reciprocal axes of the conventional cell."], "structure": {"cell": {"a": 6.268, "b": 6.107, "c": 6.187, "beta": 105.16}, "sites": [["Rb", "1a", 0, 0, 0], ["Rb", "1a", 0.3332, 0, 0.6475], ["Rb", "1b", 0.6435, 0.5, 0.9275], ["Na", "1b", 0.3402, 0.5, 0.3148], ["Au", "2c", 0.8066, 0.2481, 0.4559], ["P", "1a", 0.5537, 0, 0.2168], ["P", "1b", 0.0766, 0.5, 0.663]], "relaxed_in": "r²SCAN+rVV10", "starting_structure": "a calculated one from the Open Quantum Materials Database"}, "values": {"band_gap_eV": 1.33, "gap_type": "indirect", "valence_top_at": "zone-boundary point k = (0.5, 0, −0.5)", "conduction_bottom_at": "Γ", "least_direct_gap_eV": 1.41, "least_direct_gap_at": "Γ", "band_gap_with_spin_orbit_eV": 1.27, "least_direct_gap_with_spin_orbit_eV": 1.35}, "ground_state": {"method": "r²SCAN+rVV10", "program": "dft", "energy_above_hull_meV_per_atom": 36, "band_gap_eV": 1.01, "band_gap_with_spin_orbit_eV": 0.94, "magnetic_order": "none"}, "run_times": {"this_property": ["HSE06 single point with band energies, 2 runs (8 atoms): 11 s (3×3×3 k-mesh, bands at 1 k-point) and 37 s (72 k-points, bands at 5 k-points) on 16 vCPUs.", "HSE06+SOC single point with band energies (8 atoms, 3×3×3 k-mesh, bands at 1 k-point): 62 s on 16 vCPUs (Intel Xeon).", "Together these used 29 vCPU-minutes."]}}